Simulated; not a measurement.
{"formula": "NbV3C2", "space_group": "Imma", "property": "relaxed structure and formation energy", "method": {"name": "r²SCAN", "program": "dft", "known_error": "On alloys and other crystals with few anions or none in our tests, it missed measured formation enthalpies by 0.05 eV per atom and volumes by 1.5% on average. Its competing phases and elements may have used any of our builds. Put on one zero, their energies agreed within 0.13 meV per atom in nine of ten, but about one magnetic run in fifty ended in another state."}, "notes": ["A learned potential took the relaxation's first steps, and DFT finished it. No distortion of lower symmetry was looked for, except any that an order of spins or orbitals brings, so the crystal may be unstable against one.", "The hull is built from a list of measured and predicted phases of these elements, in the same method. Most of those were relaxed by a learned potential and then loosely by DFT, which in a few left the potential's cell as it was.", "In our tests the cohesive energies of 22 transition metals missed by 0.4 eV per atom on average, and a compound carries its elements' errors in proportion.", "The states at the Fermi level are averaged over about 0.1 eV.", "A label such as V1 counts that element's sites, in the structure's order.", "The formation energy is relative to bcc Nb, bcc V and graphite.", "Our list of phases has no other structure of this formula, so none was compared."], "values": {"formation_energy_eV_per_atom": -0.476, "energy_above_hull_meV_per_atom": 101, "cohesive_energy_eV_per_atom": 6.42, "band_gap_eV": 0.0, "states_at_fermi_level_per_eV_per_atom": 0.65, "unenhanced_sommerfeld_coefficient_mJ_per_K2_per_mol_of_atoms": 1.54, "density_g_per_cm3": 6.3, "volume_Å3_per_atom": 11.86, "magnetic_order": "none", "dimensions_of_bonding": 3, "is_polar": false, "nearest_neighbours_Å": {"V–C": 1.99, "Nb–C": 2.13}, "neighbours": {"Nb": "3 C (2 at 2.13 and 1 at 2.16 Å), 11 V at 2.86 to 3.03 Å and 2 Nb at 3.38 Å", "V1": "3 C (1 at 1.99 and 2 at 2.05 Å), 8 V (4 at 2.87 and 4 at 2.94 Å) and 3 Nb (1 at 2.88 and 2 at 3.03 Å)", "V2": "3 C (1 at 2.00 and 2 at 2.03 Å), 7 V at 2.68 to 3.03 Å and 4 Nb (2 at 2.86 and 2 at 2.92 Å)", "C1": "4 V (2 at 2.00 and 2 at 2.05 Å) and 2 Nb at 2.13 Å [CV₄Nb₂ octahedron]", "C2": "5 V (1 at 1.99 and 4 at 2.03 Å) and 1 Nb at 2.16 Å [CV₅Nb octahedron, angles 83 to 97°]"}, "lowest_mixture_of_other_formulas": [{"formula": "V2C", "space_group": "Pnma", "share_of_atoms": 0.75, "formation_energy_eV_per_atom": -0.572, "structure_is_by_analogy": true}, {"formula": "Nb2C", "space_group": "Pnma", "share_of_atoms": 0.25, "formation_energy_eV_per_atom": -0.591, "structure_is_from": "the Materials Project"}], "energy_above_that_mixture_meV_per_atom": 101}, "structure": {"cell": {"a": 6.059, "b": 6.679, "c": 7.033}, "sites": [["Nb", "4e", 0, 0.25, 0.037], ["V", "4e", 0, 0.25, 0.4472], ["V", "8g", 0.25, 0.5493, 0.25], ["C", "4c", 0.25, 0.25, 0.25], ["C", "4e", 0, 0.25, 0.7302]], "relaxed_in": "r²SCAN", "before_relaxation": {"source": "a calculated one from the Alexandria database", "space_group": "Imma", "cell": {"a": 6.079, "b": 6.723, "c": 7.086}, "sites": [["Nb", "4e", 0, 0.25, 0.0372], ["V", "4e", 0, 0.25, 0.4471], ["V", "8g", 0.25, 0.5494, 0.25], ["C", "4c", 0.25, 0.25, 0.25], ["C", "4e", 0, 0.25, 0.7306]]}}, "notes_on_the_results": {"notes": ["Through its 3 C, Nb shares an edge with 1 V, and corners with 2 Nb (Nb–C–Nb 180°) and 11 V. Through its 3 C, V1 shares an edge with 1 Nb, and corners with 3 Nb and 10 V (V–C–V 90 to 180°). Through its 3 C, V2 shares an edge with 1 V, and corners with 4 Nb and 9 V (V–C–V 90 to 180°).", "The V₂C in the mixture lies 9 meV per atom below a measured form, which is in space group Pbcn (COD 1533881).", "No lower state came from starting with parallel or opposed spins."]}, "run_times": {"relaxation_and_ground_state": ["The learned potential PET-OMat, first guess at the structure, which DFT may not use (12 atoms): 12 s on 4 vCPUs (AMD EPYC).", "r²SCAN single point, 5 runs (12 atoms): from 6 s (6×6×6 k-mesh, light settings) to 26 s (4×4×4 k-mesh, spin-polarised) on 4 vCPUs, summing to 73 s.", "r²SCAN single point, 7 runs: from 6 s (12 atoms, 6×6×6 k-mesh, spin-polarised, light settings) to 35 s (24 atoms, 108 k-points, spin-polarised, light settings) on 16 vCPUs, summing to 1.7 min.", "r²SCAN relaxation (12 atoms, 288 k-points, 6 steps): 19 s on 4 vCPUs (Intel Xeon 6975P-C).", "r²SCAN relaxation (12 atoms, 9×9×9 k-mesh, 4 steps): 4 s on one H100 GPU.", "r²SCAN single point with band energies (12 atoms, 7×7×7 k-mesh, bands at 244 k-points): 18 s on 4 vCPUs (AMD EPYC 9R45).", "Together these used 36 vCPU-minutes and 4 s of an H100."]}}